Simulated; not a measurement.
{"material": "amorphous W₃₈N₃₇Ti₂₅", "family": "amorphous metals", "design": {"base": "W", "second": "N", "second_percent": 37, "third": "Ti", "third_percent": 25, "fourth": null, "fourth_percent": 0}, "nominal_atomic_percent": {"N": 37.0, "Ti": 25.0, "W": 38.0}, "method": "One cell of this glass, which learned potentials quenched from the melt and DFT then relaxed. One cell's values scatter about the glass's. Where there is nitrogen, springs keep its atoms from pairing while a cell is hot, so a real melt might lose that nitrogen as gas. So fast a quench leaves more disorder than a real glass has, and the composition may really crystallise or unmix. VASP then calculated the cells in r²SCAN at one k-point, without spin. A cell counts as relaxed if no force is over 0.15 eV/Å. For the moduli, our DFT code relaxed the atoms of this cell further, to a tolerance of 0.01 eV/Å, in r²SCAN at one k-point, at VASP's volume and with spin treated as in VASP. No atom moved by more than 0.05 Å. Our DFT code then relaxed the atoms again under each of six strains, at ±1%. A cell gives no moduli if an atom then moves by over 0.15 Å. One k-point is coarse for a metal, so a finer mesh could move the moduli either way. The moduli are Voigt's averages, an upper bound. Neighbours are counted within the mean of their solid-angle shells (but within 0.4 Å of the sum of their covalent radii for a pair with N), and their means are over the atoms. The mean bond length averages each kind of bond's median. The formation energy is from the elements' crystals and molecules, whose runs had their own cutoff and k-meshes, with no correction.", "check_against_measurements": {"summary": "Against measurements on amorphous metals, this method's mean error, and its root-mean-square error in a change, were: density 3% high and 9% (31 cases); Young's modulus 9% low and 17% (58 cases, and 2 with no value). Over amorphous materials of all sorts, they were 1% high and 2% for 50 bond lengths, and 1% high and 13% for 53 coordination numbers. No formation energy or thermal conductivity was compared. Magnetisations were compared almost only for alloys rich in Fe, Co and Ni. The spins start parallel, so a dilute alloy can keep a moment here and really be no ferromagnet, as Co₄₅Y₅₅ did, with 0.12 T. Moduli for which DFT relaxed the atoms under strain, as here, weren't compared with measurements. In those that were, a learned potential proposed how the atoms shift, which relaxes them less fully, and so gives stiffer values. So this record's method is probably further below measured moduli, on average, than that comparison shows.", "properties": {"density": {"bar": "missed, with an error in a change of 9%, against a bar of 5.5% and 80% for predicting no change", "least_change_taken_as_resolved": "10%"}, "Young's modulus": {"bar": "unchecked", "least_change_taken_as_resolved": "22%"}}}, "caution": "Some of these results are doubtful; see the notes after them.", "atoms_in_the_cell": {"N": 38, "Ti": 26, "W": 39}, "density_g_per_cm3": 11.534, "youngs_modulus_gpa": 197.663, "mean_coordination": 9.495, "mean_bond_length_angstrom": 2.585, "formation_energy_ev_per_atom": -0.556, "bulk_modulus_gpa": 220.74, "shear_modulus_gpa": 73.167, "failures": [], "structure_from_the_learned_potential": {"cubic_cell_side_angstrom": 10.887, "positions_angstrom": {"N": [[8.009, 4.476, 7.874], [1.736, 7.694, 0.58], [3.378, 8.605, 3.994], [8.827, 0.929, 10.414], [6.903, 6.221, 9.891], [3.524, 8.06, 6.71], [9.455, 2.748, 5.57], [10.74, 5.058, 5.812], [4.482, 10.699, 10.594], [1.475, 1.867, 1.584], [0.179, 5.735, 2.169], [7.469, 5.568, 1.723], [3.437, 2.14, 9.257], [6.821, 1.846, 7.217], [4.642, 8.018, 1.366], [10.69, 5.605, 10.338], [6.493, 2.266, 4.151], [2.244, 0.105, 4.844], [6.78, 7.196, 7.144], [5.791, 3.472, 9.313], [7.246, 9.281, 10.807], [4.984, 8.054, 9.274], [5.497, 10.825, 2.907], [2.526, 9.142, 8.911], [4.099, 5.518, 5.12], [7.316, 9.949, 8.004], [9.069, 8.33, 6.161], [9.269, 6.657, 3.905], [9.293, 7.413, 8.576], [4.235, 0.675, 6.897], [6.194, 7.323, 4.259], [1.192, 6.935, 8.221], [0.844, 7.601, 5.544], [7.187, 4.834, 4.574], [2.376, 4.278, 1.814], [9.135, 3.548, 2.596], [6.064, 2.972, 1.296], [8.491, 3.798, 10.596]], "Ti": [[5.802, 1.078, 5.631], [0.084, 7.64, 9.869], [8.153, 2.089, 0.962], [7.733, 2.749, 8.943], [5.087, 1.862, 2.691], [1.531, 8.718, 7.199], [6.127, 5.358, 8.14], [0.461, 3.601, 2.267], [5.087, 6.998, 6.106], [1.184, 1.014, 3.317], [3.535, 0.07, 8.745], [7.123, 3.86, 2.837], [5.854, 6.603, 2.382], [9.244, 4.584, 4.466], [2.937, 7.5, 2.283], [10.423, 6.801, 6.956], [9.537, 1.934, 3.751], [7.195, 9.168, 6.281], [1.626, 5.674, 0.522], [2.307, 2.955, 0.119], [5.263, 3.93, 4.872], [5.758, 9.775, 1.242], [6.624, 4.516, 0.065], [3.478, 10.521, 3.216], [7.211, 0.009, 9.663], [8.908, 5.624, 9.314]], "W": [[10.821, 1.081, 0.57], [7.795, 6.617, 5.412], [4.846, 2.511, 7.683], [7.971, 8.302, 3.398], [10.111, 7.635, 2.163], [5.564, 9.24, 4.208], [0.984, 10.374, 9.471], [0.511, 6.05, 4.158], [0.841, 0.344, 6.42], [4.345, 4.333, 1.537], [9.756, 9.967, 5.22], [2.854, 4.451, 3.83], [1.063, 9.436, 1.377], [3.675, 9.932, 5.912], [1.694, 2.475, 8.087], [9.482, 9.394, 7.988], [2.702, 6.954, 4.999], [3.928, 4.409, 9.501], [0.837, 3.263, 5.233], [10.49, 3.435, 10.168], [7.435, 0.215, 3.817], [7.799, 7.376, 0.677], [3.093, 1.997, 5.398], [7.223, 8.097, 9.013], [2.831, 0.461, 0.862], [5.108, 1.872, 10.651], [3.329, 4.554, 6.816], [9.984, 3.856, 7.341], [3.45, 8.807, 10.653], [10.054, 1.164, 8.774], [9.334, 9.728, 0.046], [9.387, 5.136, 1.156], [8.66, 1.139, 6.526], [9.661, 10.336, 2.622], [7.481, 3.542, 6.196], [1.249, 9.165, 4.175], [3.33, 6.961, 8.433], [1.228, 4.995, 8.766], [4.92, 6.572, 10.69]]}}, "structure_relaxed_by_dft": {"cubic_cell_side_angstrom": 10.88, "positions_angstrom": {"N": [[8.023, 4.43, 7.866], [1.815, 7.673, 0.484], [3.248, 8.622, 3.925], [8.242, 0.904, 9.943], [6.904, 6.146, 9.876], [3.438, 8.089, 6.751], [9.498, 2.74, 5.524], [10.778, 5.061, 5.808], [4.623, 10.738, 10.654], [1.649, 1.887, 1.731], [0.212, 5.748, 2.156], [7.482, 5.491, 1.702], [3.377, 2.249, 9.195], [6.898, 1.827, 7.194], [4.632, 7.942, 1.372], [10.702, 5.612, 10.331], [6.518, 2.266, 4.176], [2.308, 0.18, 4.98], [6.822, 7.164, 7.138], [5.772, 3.472, 9.338], [7.25, 9.219, 10.82], [5.051, 8.094, 9.252], [5.526, 10.793, 2.917], [2.567, 9.223, 8.913], [4.053, 5.558, 5.249], [7.219, 9.935, 8.054], [9.01, 8.279, 6.055], [9.204, 6.572, 3.891], [9.244, 7.419, 8.492], [4.313, 0.657, 6.982], [6.089, 7.216, 4.252], [1.105, 7.045, 8.28], [0.795, 7.683, 5.483], [7.21, 4.76, 4.505], [2.373, 4.343, 1.859], [9.21, 3.505, 2.576], [5.918, 2.974, 1.352], [8.547, 3.768, 10.564]], "Ti": [[5.857, 1.028, 5.66], [10.747, 7.636, 9.907], [8.625, 1.993, 0.784], [7.669, 2.644, 8.95], [4.965, 1.896, 2.881], [1.448, 8.733, 7.237], [6.149, 5.32, 8.133], [0.545, 3.582, 2.33], [5.079, 7.131, 6.177], [1.222, 0.92, 3.407], [3.47, 0.207, 8.819], [7.167, 3.684, 2.812], [5.869, 6.525, 2.381], [9.284, 4.58, 4.429], [2.922, 7.442, 2.252], [10.414, 6.834, 6.898], [9.608, 1.87, 3.724], [7.254, 9.238, 6.281], [1.596, 5.672, 0.464], [2.348, 2.945, 0.1], [5.308, 3.998, 4.962], [5.825, 9.581, 1.345], [6.739, 4.417, 0.1], [3.507, 10.552, 3.391], [6.604, 10.75, 9.708], [8.881, 5.579, 9.297]], "W": [[0.205, 1.131, 0.606], [7.68, 6.53, 5.416], [4.889, 2.491, 7.701], [7.918, 8.303, 3.502], [10.006, 7.7, 2.263], [5.55, 9.187, 4.257], [0.871, 10.291, 9.492], [0.56, 6.062, 4.127], [0.848, 0.347, 6.423], [4.289, 4.389, 1.517], [9.824, 9.913, 5.106], [2.901, 4.504, 3.887], [1.038, 9.388, 1.184], [3.714, 9.949, 6.016], [1.613, 2.556, 7.999], [9.507, 9.413, 7.897], [2.72, 7.034, 5.016], [3.952, 4.462, 9.477], [0.918, 3.262, 5.224], [10.553, 3.455, 10.164], [7.469, 0.188, 3.803], [7.822, 7.317, 0.657], [3.193, 1.996, 5.431], [7.255, 8.082, 9.009], [2.898, 0.416, 0.98], [4.906, 1.987, 10.729], [3.302, 4.572, 6.895], [9.997, 3.89, 7.314], [3.53, 8.878, 10.66], [10.036, 1.191, 8.799], [9.171, 10.029, 10.773], [9.453, 5.106, 1.18], [8.726, 1.114, 6.431], [9.624, 10.352, 2.476], [7.538, 3.543, 6.16], [1.089, 8.93, 3.796], [3.249, 7.077, 8.524], [1.216, 5.078, 8.669], [5.009, 6.578, 10.642]]}}, "notes_on_the_results": {"known_limit": "A later test found that the cells of amorphous W₃₈N₃₇Ti₂₅ have partly unmixed. On average, W is 52% of the atoms in a cell's richer half and 25% in the other, where a random mix would give about 46% and 30%. The means over the cells may therefore depend on their size, and needn't be a uniform film's."}, "run_times": ["tight r²SCAN relaxation in our DFT code, 6 runs (97 to 103 atoms): 28 to 88 s each on 16 vCPUs (AMD EPYC, Intel Xeon).", "r²SCAN relaxations in our DFT code at a strain of each sign, 21 runs (97 to 103 atoms): 54 to 523 s each on 16 vCPUs (AMD EPYC, Intel Xeon)."]}